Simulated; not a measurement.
{"series": "on hydroxylated α-Al₂O₃(0001), with 5.1 terminal OH and 5.1 bridging OH per nm²: AlL₃ binds at O–H and loses L as HL", "what_changes": "the ligand L", "about": "These values are gathered from the members' own records, and the series may have further members that aren't given here. A pair of members is compared in the methods that have both. The methods disagree on it if two put it in opposite orders, each by more than any stated margin, and it's otherwise too close to tell if one is within that margin. Signs are counted likewise. A percentage is null where the mean size is within the margin. Agreement between methods doesn't show that they're right.", "quantities": [{"quantity": "the adsorption energy, in eV", "methods_and_checks": ["Plane-wave PAW DFT on slabs in VASP 6.6.1, with no zero-point terms. A learned potential proposed the structures, r²SCAN+rVV10 converged them, and any other method is a single point on those. This sort of step missed our check against measurements. Against 4 measured apparent activation energies, of silanes with silica's OH and of water with Al–CH₃, with zero-point terms added, r²SCAN+rVV10 was off by 0.27 eV on average (31% of their mean size), and too low in 2. On the same structures the error was 0.26 eV (30%) in HSE06-D3(BJ), 0.28 eV (33%) in rev-vdW-DF2, 0.48 eV (56%) in RPBE. Of 5 differences over 0.3 eV between those cases, r²SCAN+rVV10 had the right sign in 3, and was off by 0.45 eV (55%) on average. One reference was measured in supercritical CO₂, and one is our slope through two measured rates. No barrier of a metal precursor, or on a nitride, was checked. As a rough test of energies, one molecule's ligand exchanges in r²SCAN+rVV10 released this share of a whole cycle's measured heat, which includes the film's condensation: 72% for Al₂O₃. These checks, and any counts of repeated searches, are from calculations in our DFT code, another code. On our DFT code's structures for 81 cases, VASP's barriers and energies differed from that code's by a mean 0.016 eV in r²SCAN+rVV10 (1.4% of their mean size), by 0.009 eV or less in HSE06-D3(BJ) and RPBE (under 1%), and by 0.031 eV in rev-vdW-DF2 (3%). In the 38 quickest of 64 cases that were repeated whole, r²SCAN+rVV10's values differed by a median 0.013 eV (1%). But three of those searches ended with another path or site, and had values up to fourfold, or 1.5 eV, apart. RPBE has no dispersion term, so can put a state that dispersion binds, as it does a large adsorbed molecule, far too high. The methods' agreement is therefore also counted without it."], "members": [{"member": "Cl (monomer)", "note": "Its own record lists a doubt. In its adsorbed state a bond of the surface's own has already changed.", "r²SCAN+rVV10": -2.71, "HSE06-D3(BJ)": -2.74, "rev-vdW-DF2": -2.55, "RPBE": -0.43}, {"member": "Me (monomer)", "note": "Its own record lists a doubt.", "r²SCAN+rVV10": -1.47, "HSE06-D3(BJ)": -1.44, "rev-vdW-DF2": -1.21, "RPBE": -0.18}], "agreement": {"margin": 0.03, "all methods but RPBE": {"on_each_member's_sign": {"agree": 2, "disagree": 0}, "on_each_pair's_order": {"agree": 1, "disagree": 0}}, "all methods": {"on_each_member's_sign": {"agree": 2, "disagree": 0}, "on_each_pair's_order": {"agree": 1, "disagree": 0}}, "HSE06-D3(BJ) against r²SCAN+rVV10": {"on_each_member's_sign": {"agree": 2, "disagree": 0}, "on_each_pair's_order": {"agree": 1, "disagree": 0}, "mean_difference": 0.0, "mean_absolute_difference_as_percent_of_the_mean_size": 1.4, "mean_absolute_difference_in_changes_between_members_as_percent_of_their_mean_size": 4.8}, "rev-vdW-DF2 against r²SCAN+rVV10": {"on_each_member's_sign": {"agree": 2, "disagree": 0}, "on_each_pair's_order": {"agree": 1, "disagree": 0}, "mean_difference": 0.21, "mean_absolute_difference_as_percent_of_the_mean_size": 10.0, "mean_absolute_difference_in_changes_between_members_as_percent_of_their_mean_size": 8.1}, "RPBE against r²SCAN+rVV10": {"on_each_member's_sign": {"agree": 2, "disagree": 0}, "on_each_pair's_order": {"agree": 1, "disagree": 0}, "mean_difference": 1.78, "mean_absolute_difference_as_percent_of_the_mean_size": 85.4, "mean_absolute_difference_in_changes_between_members_as_percent_of_their_mean_size": 79.8}}}, {"quantity": "the reaction energy, in eV", "methods_and_checks": ["Plane-wave PAW DFT on slabs in VASP 6.6.1, with no zero-point terms. A learned potential proposed the structures, r²SCAN+rVV10 converged them, and any other method is a single point on those. This sort of step missed our check against measurements. Against 4 measured apparent activation energies, of silanes with silica's OH and of water with Al–CH₃, with zero-point terms added, r²SCAN+rVV10 was off by 0.27 eV on average (31% of their mean size), and too low in 2. On the same structures the error was 0.26 eV (30%) in HSE06-D3(BJ), 0.28 eV (33%) in rev-vdW-DF2, 0.48 eV (56%) in RPBE. Of 5 differences over 0.3 eV between those cases, r²SCAN+rVV10 had the right sign in 3, and was off by 0.45 eV (55%) on average. One reference was measured in supercritical CO₂, and one is our slope through two measured rates. No barrier of a metal precursor, or on a nitride, was checked. As a rough test of energies, one molecule's ligand exchanges in r²SCAN+rVV10 released this share of a whole cycle's measured heat, which includes the film's condensation: 72% for Al₂O₃. These checks, and any counts of repeated searches, are from calculations in our DFT code, another code. On our DFT code's structures for 81 cases, VASP's barriers and energies differed from that code's by a mean 0.016 eV in r²SCAN+rVV10 (1.4% of their mean size), by 0.009 eV or less in HSE06-D3(BJ) and RPBE (under 1%), and by 0.031 eV in rev-vdW-DF2 (3%). In the 38 quickest of 64 cases that were repeated whole, r²SCAN+rVV10's values differed by a median 0.013 eV (1%). But three of those searches ended with another path or site, and had values up to fourfold, or 1.5 eV, apart. RPBE has no dispersion term, so can put a state that dispersion binds, as it does a large adsorbed molecule, far too high. The methods' agreement is therefore also counted without it."], "members": [{"member": "Cl (monomer)", "note": "Its own record lists a doubt. In RPBE another of its products lies lower.", "r²SCAN+rVV10": -2.12, "HSE06-D3(BJ)": -2.15, "rev-vdW-DF2": -1.99, "RPBE": -0.44}, {"member": "Me (monomer)", "note": "Its own record lists a doubt.", "r²SCAN+rVV10": -3.07, "HSE06-D3(BJ)": -3.0, "rev-vdW-DF2": -2.87, "RPBE": -2.22}], "agreement": {"margin": 0.03, "all methods but RPBE": {"on_each_member's_sign": {"agree": 2, "disagree": 0}, "on_each_pair's_order": {"agree": 1, "disagree": 0}}, "all methods": {"on_each_member's_sign": {"agree": 2, "disagree": 0}, "on_each_pair's_order": {"agree": 1, "disagree": 0}}, "HSE06-D3(BJ) against r²SCAN+rVV10": {"on_each_member's_sign": {"agree": 2, "disagree": 0}, "on_each_pair's_order": {"agree": 1, "disagree": 0}, "mean_difference": 0.02, "mean_absolute_difference_as_percent_of_the_mean_size": 1.9, "mean_absolute_difference_in_changes_between_members_as_percent_of_their_mean_size": 10.5}, "rev-vdW-DF2 against r²SCAN+rVV10": {"on_each_member's_sign": {"agree": 2, "disagree": 0}, "on_each_pair's_order": {"agree": 1, "disagree": 0}, "mean_difference": 0.165, "mean_absolute_difference_as_percent_of_the_mean_size": 6.4, "mean_absolute_difference_in_changes_between_members_as_percent_of_their_mean_size": 7.4}, "RPBE against r²SCAN+rVV10": {"on_each_member's_sign": {"agree": 2, "disagree": 0}, "on_each_pair's_order": {"agree": 1, "disagree": 0}, "mean_difference": 1.26, "mean_absolute_difference_as_percent_of_the_mean_size": 48.7, "mean_absolute_difference_in_changes_between_members_as_percent_of_their_mean_size": 87.4}}}]}